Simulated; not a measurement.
{"series": "The electrons' wind on dissolved Zr in conductors for wiring", "what_changes": "the conductor, and the jump where it has several", "about": "These values are gathered from the members' own records, and the series may have further members that aren't given here. A pair of members is compared in the methods that have both. The methods disagree on it if two put it in opposite orders, each by more than any stated margin, and it's otherwise too close to tell if one is within that margin. Signs are counted likewise. A percentage is null where the mean size is within the margin. Agreement between methods doesn't show that they're right.", "quantities": [{"quantity": "the wind's coefficient K, in µΩ·cm, for a current along the jump", "methods_and_checks": ["By our own script, with one relaxation time, on Hamiltonians from plane-wave PAW DFT, for a named jump into a vacancy in the bulk. K is the current's work over the whole jump, divided by the jump's length, the charge e and the current density. It's negative where the atom is pushed along the electrons' flow, towards the anode, and K over the metal's resistivity is the wind's part of this jump's effective charge Z*. The field's direct force isn't in it. An element's measured Z* combines all the jumps that carry it through the crystal, and a solute's also has the flow of vacancies around it. This method missed its lab check. Against 14 firmly measured effective charges times resistivities, nearly all in noble or simple metals, the main method had the wrong sign in 1 (sodium, whose cold cell distorted), and erred by a factor of 1.7 on average, with a wrong sign counted as tenfold. Against 14 less certain ones it had the wrong sign in 4, and the factor was 3.3. In transition metals its sign was wrong in 3 of 4. Most measurements include the direct force, and laboratories differ severalfold. We found none for Ru, Mo, Rh, Ir, W or a compound."], "members": [{"member": "Zr's jump of 2.53 Å along [0 0.5 0.5] in Cu", "note": "Even the cell's outer half moves by 0.07 Å (rms), so the strain fills the cell. ", "r²SCAN": -235.0, "PBEsol": -240.0, "RPBE": -252.0, "LAK": -243.0}, {"member": "Zr's jump of 2.64 Å along [0.33 0.67 0.5] in Ru", "note": "With its copies this jump leads through the whole crystal. For a current along c, r²SCAN gives 73. For a current across c, r²SCAN gives 98. K's real sign may be the opposite, since this method often had the wrong sign against the few, uncertain measurements in transition metals.", "r²SCAN": 82.0, "PBEsol": 75.0, "RPBE": 79.0, "LAK": 90.0}, {"member": "Zr's jump of 2.69 Å along [0 0.5 0.5] in Rh", "note": "K's real sign may be the opposite, since this method often had the wrong sign against the few, uncertain measurements in transition metals.", "r²SCAN": 65.0, "PBEsol": 68.0, "RPBE": 68.0, "LAK": 60.0}, {"member": "Zr's jump of 2.70 Å along [1 1 0] in Ru", "note": "With its copies this jump leads only within layers. K's real sign may be the opposite, since this method often had the wrong sign against the few, uncertain measurements in transition metals.", "r²SCAN": 57.0, "PBEsol": 51.0, "RPBE": 57.0, "LAK": 65.0}, {"member": "Zr's jump of 2.73 Å along [0.5 0.5 0.5] in Mo", "note": "K's real sign may be the opposite, since this method often had the wrong sign against the few, uncertain measurements in transition metals.", "r²SCAN": 72.0, "PBEsol": 75.0, "RPBE": 75.0, "LAK": 72.0}, {"member": "Zr's jump of 2.86 Å along [0.5 0.5 0.5] in Ta", "note": "K's real sign may be the opposite, since this method often had the wrong sign against the few, uncertain measurements in transition metals.", "r²SCAN": 88.0, "PBEsol": 94.0, "RPBE": 88.0, "LAK": 60.0}, {"member": "Zr's jump of 2.74 Å along [0.5 0.5 0.5] in W", "note": "K's real sign may be the opposite, since this method often had the wrong sign against the few, uncertain measurements in transition metals.", "r²SCAN": 42.0, "PBEsol": 58.0, "RPBE": 50.0, "LAK": 26.0}, {"member": "Zr's jump of 2.83 Å along [0 0.5 0.5] in Al", "r²SCAN": -709.0, "PBEsol": -732.0, "RPBE": -708.0, "LAK": -703.0}, {"member": "Zr's jump of 2.58 Å along [0.5 0.5 0.5] in V"}, {"member": "Zr's jump of 2.77 Å along [0 0.5 0.5] in Pd"}, {"member": "Zr's jump of 2.79 Å along [0 0.5 0.5] in Pt"}, {"member": "Zr's jump of 2.90 Å along [0 0.5 0.5] in Ag", "note": "Even the cell's outer half moves by 0.06 Å (rms), so the strain fills the cell. ", "r²SCAN": -617.0, "PBEsol": -557.0, "RPBE": -652.0, "LAK": -770.0}, {"member": "Zr's jump of 2.92 Å along [0 0.5 0.5] in Au", "note": "Even the cell's outer half moves by 0.07 Å (rms), so the strain fills the cell. ", "r²SCAN": -344.0, "PBEsol": -302.0, "RPBE": -362.0, "LAK": -466.0}]}]}